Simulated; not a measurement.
{"formula": "Na2MoO4", "space_group": "Fd-3m", "property": "relaxed structure and ground state", "method": {"name": "r²SCAN", "program": "dft", "in_general": "The crystal is relaxed with density functional theory in a plane-wave PAW code, using r²SCAN, a meta-GGA functional, with spin. DFT starts from a learned potential's guess (PET-MAD or PET-OMat) where that lies near the starting structure, and from the starting structure too where the guess goes far. A few collinear magnetic orders are tried wherever a moment survives, and the relaxation keeps the starting symmetry unless such an order lowers it. All this is at 0 K, for perfectly ordered crystals, without zero-point energy, spin–orbit coupling, a Hubbard U or long-range dispersion forces."}, "values": {"volume_Å3_per_atom": 13.31, "density_g_per_cm3": 3.67, "formation_energy_eV_per_atom": -2.239, "cohesive_energy_eV_per_atom": 4.97, "band_gap_eV": 4.86, "least_direct_gap_eV": 4.88, "magnetic_order": "none"}, "structure": {"origin_choice": 2, "cell": {"a": 9.067}, "sites": [["Na", "16c", 0, 0, 0], ["Mo", "8b", 0.375, 0.375, 0.375], ["O", "32e", 0.2621, 0.2621, 0.2621]], "relaxed_in": "r²SCAN", "starting_structure": "a measured one from the Crystallography Open Database", "before_relaxation": {"space_group": "Fd-3m", "origin_choice": 2, "cell": {"a": 9.109}, "sites": [["Na", "16c", 0, 0, 0], ["Mo", "8b", 0.375, 0.375, 0.375], ["O", "32e", 0.2627, 0.2627, 0.2627]]}}, "measured": ["Measured at 298 K: a = 9.109 Å (Fortes, Acta Crystallographica E, 2015; COD 2240655). The relaxed volume is 1.4% smaller. In the measured cell, the relaxed fractional coordinates put every atom within 0.01 Å of its measured place."], "notes_on_the_results": {"notes": ["Relaxed Na₂MoO₄: space group Fd-3m, 14 atoms in the primitive cell, 13.31 Å³ per atom, 3.67 g/cm³", "Neighbours: Na has 6 O at 2.38 Å [NaO₆ octahedron, angles 85 to 95°]. Mo has 4 O at 1.77 Å [MoO₄ tetrahedron]. O has 1 Mo at 1.77 Å and 3 Na at 2.38 Å. The shortest Na–Na distance is 3.21 Å, Na–Mo 3.76 Å and Mo–Mo 3.93 Å.", "Formation energy: −2.239 eV per atom, from bcc Na (space group Im-3m), bcc Mo (space group Im-3m) and O₂ molecules.", "Magnetism: no moments survive from a start with parallel spins.", "Band gap (r²SCAN): 4.86 eV, indirect, from Γ to a point near k = (0.48, 0, 0). The least direct gap is 4.88 eV, at Γ. Here k is in the reciprocal axes of the conventional cell."]}, "run_times": {"this_calculation": ["r²SCAN single point, 2 runs (14 atoms): 3 s (6×6×6 k-mesh) and 16 s (4×4×4 k-mesh, spin-polarised) on 4 vCPUs.", "r²SCAN relaxation (14 atoms, 4×4×4 k-mesh, 4 steps): 7 s on 4 vCPUs (AMD EPYC).", "r²SCAN single point with band energies, 2 runs (14 atoms, 4×4×4 k-mesh): 5 s (bands at 12 k-points) and 8 s (bands at 33 k-points) on 4 vCPUs (Intel Xeon).", "Together these used 2.6 vCPU-minutes."]}}